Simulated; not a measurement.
{"formula": "La2Y3In4", "space_group": "P2_1/c", "property": "electric field gradients and quadrupole couplings", "method": {"name": "r²SCAN", "program": "dft", "known_error": "In our tests on 74 crystals, 83 quadrupole couplings of various elements lay typically 10% from the measured ones, and within 25% four times in five, though small ones can be far off."}, "notes": ["The gradients are for atoms at rest. Vzz is the tensor's principal value of largest size. A coupling is the size of eQVzz/h, for the isotope's tabulated quadrupole moment Q (Stone, IAEA, INDC(NDS)-0833, 2021). A site's number counts its element's sites in the structure's order.", "Spin–orbit coupling is left out, which can move the gradients at and beside In. In our tests it moved some heavy elements' by next to nothing, and Bi's in Bi₂Se₃ by over half."], "caution": "Some of these results are doubtful; see the notes after them.", "structure": {"cell": {"a": 8.466, "b": 8.451, "c": 8.132, "beta": 108.04}, "sites": [["La", "4e", 0.3065, 0.1791, 0.4287], ["Y", "2a", 0, 0, 0], ["Y", "4e", 0.253, 0.673, 0.2519], ["In", "4e", 0.0053, 0.1238, 0.6283], ["In", "4e", 0.4205, 0.5337, 0.6394]], "relaxed_in": "r²SCAN", "starting_structure": "a guess, made by putting other elements into another crystal's structure, and relaxing or resizing it with learned potentials"}, "values": {"sites": {"La": {"Vzz_1e21_V_per_m2": 4.96, "asymmetry": 0.28, "isotope": "139La", "quadrupole_coupling_size_MHz": 24.7, "highest_NQR_line_MHz": 5.25}, "Y1": {"Vzz_1e21_V_per_m2": -2.22, "asymmetry": 0.4}, "Y2": {"Vzz_1e21_V_per_m2": -2.33, "asymmetry": 0.63}, "In1": {"Vzz_1e21_V_per_m2": 6.96, "asymmetry": 0.81, "Vzz_axis": "towards a neighbouring In", "isotope": "115In", "quadrupole_coupling_size_MHz": 130, "highest_NQR_line_MHz": 20.4}, "In2": {"Vzz_1e21_V_per_m2": 5.77, "asymmetry": 0.84, "Vzz_axis": "towards a neighbouring In", "isotope": "115In", "quadrupole_coupling_size_MHz": 108, "highest_NQR_line_MHz": 16.9}}}, "ground_state": {"method": "r²SCAN", "program": "dft", "energy_above_hull_meV_per_atom": 0, "magnetic_order": "none"}, "notes_on_the_results": {"notes": ["By Löwdin's projections, In1's p orbital along the axis of Vzz holds 0.77 electrons, and the two across it 0.95 each on average; In2's p orbital along the axis of Vzz holds 0.78 electrons, and the two across it 0.92 each on average. These counts move charge from anions to cations, so they compare only between sites with like neighbours, and to about 0.03 electron. In our tests an imbalance of under 0.2 electron followed the gradient poorly.", "At La, Y1 and Y2, a coarser mesh of k-points may change the gradient by up to a quarter, or by 0.04 × 10²¹ V/m² where it is small.", "Where the asymmetry is near 1, Vzz's sign and axis say little."]}, "run_times": {"this_property": ["r²SCAN single point with electric field gradients, 2 runs (18 atoms): 30 s (168 k-points) and 57 s (352 k-points) on 16 vCPUs (AMD EPYC).", "r²SCAN single point (18 atoms, 168 k-points): 43 s on 16 vCPUs (AMD EPYC).", "Together these used 35 vCPU-minutes."]}}